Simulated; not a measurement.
{"formula": "U2Co2Sn", "space_group": "P4/mbm", "property": "magnetic ground state among collinear orders", "method": {"name": "r²SCAN", "program": "dft", "known_error": "On compounds of Ce, Yb and the actinides in our tests, it told rightly whether a magnet has a net moment or is an antiferromagnet in 29 of 41, and gave moments to 30 of 43 that have no magnetic order."}, "notes": ["The moments are spins alone, and a site's is that within a sphere whose radius is about 0.4 of its atom's shortest bond.", "The values with spin–orbit coupling rest on a further run, with no atom moved and the spins started along c. All the others leave it out.", "The polarisation is averaged over about 0.1 eV.", "Moments that are too large can reverse the polarisation's sign, as they do in iron.", "r²SCAN puts the magnetic metals Cr, Fe and Co too low in energy beside many of their compounds, so one that has been made can seem unstable, most of all where that element is among its competing phases.", "A partly filled 5f shell has several states in r²SCAN, and a calculation can end in one that is up to 0.1 eV per atom above the lowest, with another gap and another ranking of the magnetic orders. In our tests, r²SCAN's volumes for metals with moments on uranium ran from 4% too small to 7% too large.", "The moments on uranium are the spins alone, without the orbital moment, which opposes the spin and is usually as large or larger. The real moments on uranium, and their order, may be quite different, and in many such metals they vanish.", "In our tests r²SCAN made most magnetic metals' net moments too large, a few by over half. A weak moment can be several times too large, and even a large one may not be real.", "DFT can miss strong correlation in the 5f bands of uranium, so the real states at the Fermi level may be quite different."], "caution": "Some of these results are doubtful; see the notes after them.", "structure": {"cell": {"a": 7.268, "c": 3.54}, "sites": [["U", "4g", 0.1642, 0.6642, 0], ["Co", "4h", 0.3625, 0.8625, 0.5], ["Sn", "2b", 0, 0, 0.5]], "relaxed_in": "r²SCAN", "starting_structure": "a calculated one from the Materials Project"}, "values": {"magnetic_order": "ferrimagnetic", "kind_of_order_is_decided_in_this_method": true, "net_moment_μB_per_formula_unit": 2.98, "magnetisation_T": 0.37, "site_moments_μB": {"U": 1.85, "Co": -0.93, "Sn": -0.03}, "spin_polarisation_at_fermi_level_percent": 26, "with_spin_orbit": {"sizes_of_spin_moments_μB": {"U": 1.61, "Co": 0.85}, "net_spin_moment_μB_per_formula_unit": 2.55}, "without_it_on_the_same_k_points": {"sizes_of_spin_moments_μB": {"U": 1.83, "Co": 0.95}, "net_spin_moment_μB_per_formula_unit": 2.85}, "list_of_orders": [{"order": "the ground state's order (spins opposed in all of the Co–U pairs at 2.70 Å, all at 2.82 Å, none of the U–U pairs at 3.38 Å, none at 3.54 Å and none at 5.43 Å)", "energy_meV_per_magnetic_atom": 0}, {"order": "spins opposed in all of the Co–U pairs at 2.70 Å, 2/3 at 2.82 Å, half of the U–U pairs at 3.38 Å, none at 3.54 Å and half at 5.43 Å (0.8 μB on only 3/4 of the Co)", "energy_meV_per_magnetic_atom": 41}, {"order": "spins opposed in 3/4 of the Co–U pairs at 2.70 Å, 3/4 at 2.82 Å, half of the U–U pairs at 3.38 Å, none at 3.54 Å and half at 5.43 Å (0.4 to 0.9 μB on Co)", "energy_meV_per_magnetic_atom": 41}]}, "ground_state": {"method": "r²SCAN", "program": "dft", "energy_above_hull_meV_per_atom": 32}, "notes_on_the_results": {"notes": ["By their coarse meshes of k-points, the list's energies can be several meV off.", "Spins are opposed in all of the Co–U pairs at 2.70 Å and in all at 2.82 Å.", "This is the lowest state found from 46 collinear starts. The list's distances and energies, per U or Co atom, are from rougher runs with fewer k-points, on the structure relaxed from parallel spins. Some spins of a parallel start turned over by themselves, so there is no relaxed parallel state to compare with. The list leaves out further states, from +41 up."]}}